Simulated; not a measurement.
{"capacitor": "A film of polar (Pca2₁) Hf₀.₅Zr₀.₅O₂ (111), 6 cation planes thick, at the polar bulk's lattice, between V(111) electrodes", "model": "It's a periodic stack at 0 K, which starts as one domain with abrupt, coherent interfaces, though the search may move their outermost anions. One slab of the electrode joins the film's top to the next image's bottom, which shorts the capacitor. The cell's area is 45.3 Å², each plane has 4 of the film's cations, and the electrodes are strained onto it. The alloy is one ordered arrangement, with the same composition in every layer, so its gap can differ from a random alloy's. Unless a change is named, the film starts stoichiometric, with each face ending in a whole plane of O, one for each outermost cation. Its polar axis is at about 55° to its normal. Polarisation is counted from the cubic fluorite's, with every O kept between its two planes of cations.", "method": "Plane-wave PAW DFT in VASP 6.6.1 at 520 eV, with 4 irreducible k-points, Gaussian smearing of 0.15 eV and no spin. For each face the learned potential PET-MAD proposed structures, from a basin-hopping search of the registry and the outermost atoms' places, at one orientation of the electrode. Where it found several low ones, they were ranked by three DFT steps each, in a film of 4 cation planes whose middle was held as in the bulk. The whole stack's atoms and its third cell vector were then relaxed in r²SCAN+rVV10, with PET-MAD proposing the steps. Every other method is a single point on that structure. A barrier is the distance from the Fermi level to the film's band edge, extrapolated to its outermost cations along the straight line of the electrostatic potential at its middle's atoms, whose slope is the field. In a polar (001) fluorite that line is fitted with a tail from each face, which falls to 31% a plane, so its field is the one that the middle would have without the faces' distortions. r²SCAN+rVV10's edges are those of a crystal that repeats the film's middle, on a Γ-centred mesh and without spin–orbit coupling. Each other method's edges are those, moved by its difference from r²SCAN+rVV10 in the bulk. r²SCAN+rVV10, PBEsol, LDA and RPBE, whose gaps are too small, are each self-consistent in the whole stack. The values with HSE06's edges keep r²SCAN+rVV10's potential and Fermi level in the stack. The polarisation is the Berry phase of the crystal that repeats the middle, and the displacement field adds the electrons' response to the film's field, by PBEsol's optical permittivity. A layer's offset is null where it lacks a fifth or more of the bulk's anions. A contact is a pair within 1.2 times the sum of its covalent radii, and isn't a bond where anions lie between two metals.", "known_errors": "These ideal interfaces miss our marks against measured ones, which are rough, oxidised and full of defects. Our 52 barriers with HSE06's edges are a mean of 0.6 eV (28%) off, counting three that we couldn't calculate as wholly wrong, and their changes between electrodes 0.47 eV (94%), with 71% of signs right. In GaN the Fermi level always came out too near the valence band, by up to 1.2 eV. In our own tests, HSE06 in the whole stack differed from its edges alone by a mean of 0.15 eV, and by up to 0.7 (25%). An electrode twice as thick moved two stacks' barriers by up to 0.07 eV (3%), and Quantum ESPRESSO matched VASP's PBEsol barriers to a mean of 0.01 eV (under 1%). The barriers' changes on switching also miss our mark. Eight are a mean of 0.7 eV (130%) from measured ones, which is worse than guessing no change. SrRuO₃'s screening length on BaTiO₃ is 2.1 and 3.4 times two measured ones. An electrode twice as thick moved two stacks' changes by 0.05 eV (14 and 10%). Faces of nearly the same energy can have very different barriers, and the search can miss a lower one. Between HfO₂, Hf₀.₅Zr₀.₅O₂ and ZrO₂ on one electrode, beyond the usual shift between those films, 30% of the barriers differed by over 0.25 eV (14% of their mean), and the worst by 2.5 eV, which can reverse the change on switching. So such a difference may come from the face that was found, and not from the film or electrode.", "the_film's_bulk": {"lattice": "stress-free", "atoms_in_its_cell": 12, "that_cell's_r²SCAN+rVV10_edges_A": [5.245, 5.035, 5.057], "angles_deg": [90.0, 90.0, 90.0], "gaps_eV": {"r²SCAN+rVV10": 4.59, "PBEsol": 4.03, "LDA": 3.97, "RPBE": 4.14, "TASK": 5.33, "HSE06": 5.75}, "the_polar_phase's_r²SCAN+rVV10_polarisation_across_the_film_uC_per_cm2": 31.9, "its_PBEsol_optical_permittivity": 5.31}, "the_electrodes": {"crystal": "bcc V", "face": "V(111)", "r²SCAN+rVV10_bulk_a_b_c_A": [2.979, 2.979, 2.979], "principal_strains_to_fit_the_film_percent": [0.4, -2.2], "atomic_planes": 10, "atoms_in_its_first_plane": {"V": 3}}, "on_switching": {"about": "The downward state is the upward one inverted. Each polarity has its own lowest interfaces, so these include any change in their bonding or registry, which a real electrode may not follow. The effective screening length is ε₀ times the barrier's change over the displacement field's, and is negative where that bonding outweighs the imperfect screening.", "either_electrode": {"electron_barrier_with_the_polarisation_pointing_away_less_towards_it_eV": {"r²SCAN+rVV10": -0.19, "PBEsol": -0.17, "LDA": -0.16, "RPBE": -0.18, "the_methods_agree_in_sign": "yes", "PBEsol_on_a_finer_k-mesh": -0.17, "r²SCAN+rVV10_with_spin": -0.21}, "r²SCAN+rVV10_effective_screening_length_A": -0.025}}, "polarised_upwards": {"outcome": "It stays polar, with 105% of the bulk's polarisation across its middle.", "between_the_outermost_cation_planes_A": 14.77, "barriers_at_the_bottom_and_top_eV": {"HSE06's edges on r²SCAN+rVV10's line-up": {"for_electrons": [1.39, 1.59], "for_holes": [4.34, 4.15]}, "r²SCAN+rVV10": {"for_electrons": [0.97, 1.16], "for_holes": [3.61, 3.41]}, "PBEsol": {"for_electrons": [0.81, 0.98], "for_holes": [3.2, 3.03]}, "LDA": {"for_electrons": [0.77, 0.93], "for_holes": [3.18, 3.02]}, "RPBE": {"for_electrons": [0.85, 1.03], "for_holes": [3.27, 3.09]}, "PBEsol_on_a_finer_k-mesh": {"for_electrons": [0.81, 0.97], "for_holes": [3.2, 3.04]}, "r²SCAN+rVV10_with_spin": {"for_electrons": [0.92, 1.12], "for_holes": [3.66, 3.45]}}, "upward_field_in_the_film_MV_per_cm": {"r²SCAN+rVV10": 1.3, "PBEsol": 1.1, "LDA": 1.1, "RPBE": 1.2}, "r²SCAN+rVV10_in_the_middle": {"upward_polarisation_of_its_structure_at_no_field_uC_per_cm2": 33.4, "upward_displacement_field_uC_per_cm2": 34.1, "strain_across_the_film_percent": 0.2}, "r²SCAN+rVV10_cation_planes_from_the_bottom": {"height_A": [0.0, 2.95, 5.9, 8.85, 11.81, 14.77], "cations'_offset_above_their_layer's_anions_A": [0.18, 0.18, 0.18, 0.18, 0.17, 0.17], "that_offset_in_the_bulk_A": [0.17, 0.17, 0.17, 0.17, 0.17, 0.17], "states_at_the_Fermi_level_per_eV_and_cation": [0.11, 0.0056, 0.00036, 0.00043, 0.0081, 0.14], "cations'_mean_Bader_charge_e": [2.49, 2.67, 2.67, 2.67, 2.67, 2.38]}, "r²SCAN+rVV10_interfaces": {"bottom": {"outermost_cations_to_the_electrode's_first_plane_A": 2.39, "that_plane's_buckling_A": 0.3, "outermost_non-metals'_heights_beyond_those_cations_A": {"O": [0.46, 0.69, 1.06, 1.3]}, "contacts_from_the_film_to_the_electrode": [{"pair": "O–V", "per_nm2": 15.5, "shortest_and_mean_A": [1.93, 2.04]}, {"pair": "Hf–V", "per_nm2": 22.1, "shortest_and_mean_A": [2.78, 3.5]}, {"pair": "Zr–V", "per_nm2": 17.7, "shortest_and_mean_A": [2.86, 3.37]}], "Bader_charge_of_the_electrode's_nearer_half_e_per_nm2": 3.19, "outermost_non-metals'_mean_Bader_charges_e": {"O": -1.35}, "search": "PET-MAD relaxed 192 structures, and DFT tried 4. In J/m² over the chosen one they had 0.00, 0.10, 0.11, 0.18 in r²SCAN+rVV10, roughly, and 0.00, 0.14, 0.15, 0.20 on PET-MAD."}, "top": {"outermost_cations_to_the_electrode's_first_plane_A": 2.31, "that_plane's_buckling_A": 0.37, "outermost_non-metals'_heights_beyond_those_cations_A": {"O": [0.12, 0.47, 0.72, 1.05]}, "contacts_from_the_film_to_the_electrode": [{"pair": "O–V", "per_nm2": 11.0, "shortest_and_mean_A": [1.89, 2.0]}, {"pair": "Zr–V", "per_nm2": 19.9, "shortest_and_mean_A": [2.75, 3.35]}, {"pair": "Hf–V", "per_nm2": 22.1, "shortest_and_mean_A": [2.84, 3.51]}], "Bader_charge_of_the_electrode's_nearer_half_e_per_nm2": 1.49, "outermost_non-metals'_mean_Bader_charges_e": {"O": -1.37}, "search": "PET-MAD relaxed 192 structures, and DFT tried 4. In J/m² over the chosen one they had 0.13, 0.00, 0.06, 0.09 in r²SCAN+rVV10, roughly, and -0.02, 0.00, 0.01, 0.01 on PET-MAD."}}, "r²SCAN+rVV10_structure": {"formula": "O48Hf12Zr12V30", "cell_A": [[-3.486, 6.227, 0.0], [-7.27, 0.0, 0.0], [-2.653, 1.035, 27.063]], "only_these_atoms_are_printed": "those from 0.7 Å inside the outermost cations' planes to 3.7 Å outside", "atoms_x_y_z_A": "V -5.43 3.23 -3.37; V -8.79 5.34 -3.01; V -1.72 1.34 -2.90; V -3.27 3.68 -2.57; V -6.40 1.37 -2.32; V -6.18 5.12 -2.27; O -7.98 4.74 -1.30; O -0.95 1.60 -1.06; O -3.33 4.12 -0.69; O -5.69 1.21 -0.46; O -5.57 5.28 -0.29; Hf -3.59 6.10 -0.18; Zr -3.93 0.05 0.03; Zr -5.14 3.15 0.04; Hf -8.87 3.23 0.11; O -3.36 1.99 0.54; O -5.06 5.49 14.08; Hf -6.81 4.26 14.59; Zr -3.30 4.33 14.71; Zr -0.96 1.19 14.85; O -8.69 3.40 14.89; Hf -4.81 1.40 14.94; O -6.45 0.05 15.25; O -5.06 3.50 15.49; O -2.86 1.35 15.83; V -1.85 2.80 16.88; V -9.46 6.21 17.11; V -5.44 4.07 17.25; V -3.24 0.32 17.50; V -6.92 2.22 17.85; V -3.17 4.34 18.12"}}, "notes_on_the_results": {"doubts": ["In this stack, the bottom electrode's plane 1, counted from the film, rearranged, with atoms 0.4 Å (rms) from its crystal's sites.", "In this stack, the top electrode's plane 1, counted from the film, rearranged, with atoms 0.4 Å (rms) from its crystal's sites."]}, "run_times": ["r²SCAN+rVV10 relaxation of the film's bulk crystal in VASP (12 atoms): 830 s on 32 vCPUs (AMD EPYC).", "r²SCAN+rVV10, PBEsol, LDA, RPBE, TASK band edges of the film's bulk crystal in VASP (12 atoms): 117 s on 32 vCPUs (AMD EPYC).", "HSE06 band edges of the film's bulk crystal in VASP (12 atoms): 3,415 s on 32 vCPUs (AMD EPYC).", "r²SCAN+rVV10 Berry phases and PBEsol optical permittivity of the film's bulk crystal in VASP (12 atoms): 938 s on 32 vCPUs (AMD EPYC).", "r²SCAN+rVV10 relaxation of an electrode's bulk crystal in VASP (2 atoms): 310 s on 16 vCPUs (AMD EPYC).", "search for an interface's structure with the learned potential PET-MAD, 2 runs (66 atoms): 285 to 330 s each on 32 vCPUs (AMD EPYC).", "first relaxation of a capacitor with the learned potential PET-MAD, 8 runs (78 to 102 atoms): 10 to 25 s each on 8 vCPUs (AMD EPYC, Intel Xeon).", "r²SCAN+rVV10 relaxation of a capacitor in VASP, with steps from PET-MAD, 8 runs (78 to 102 atoms): 818 to 2,098 s each on 32 vCPUs (AMD EPYC, Intel Xeon).", "r²SCAN+rVV10 single point of a capacitor in VASP, with Bader charges by critic2 (102 atoms): 895 s on 32 vCPUs (AMD EPYC).", "PBEsol, LDA, RPBE single points of a capacitor in VASP (102 atoms): 1,088 s on 32 vCPUs (AMD EPYC).", "PBEsol single point of a capacitor in VASP (102 atoms): 893 s on 32 vCPUs (AMD EPYC).", "r²SCAN+rVV10 single point of a capacitor with spin in VASP (102 atoms): 3,146 s on 32 vCPUs (Intel Xeon).", "r²SCAN+rVV10 single point of a capacitor with spin in VASP, with no result: 10,268 s on 32 vCPUs (Intel Xeon).", "single points of a capacitor in VASP, with no result: 1,147 s on 32 vCPUs (Intel Xeon).", "r²SCAN+rVV10 band edges and Berry phase of a crystal that repeats the film's middle in VASP (12 atoms): 93 s on 32 vCPUs (AMD EPYC)."]}